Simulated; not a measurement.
{"formula": "LiScGeS3", "space_group": "P2_1/m", "property": "electric field gradients and quadrupole couplings", "method": {"name": "r²SCAN+rVV10", "program": "dft", "known_error": "In our tests on 74 crystals, 83 quadrupole couplings of various elements lay typically 10% from the measured ones, and within 25% four times in five, though small ones can be far off."}, "notes": ["The gradients are for atoms at rest. Vzz is the tensor's principal value of largest size. A coupling is the size of eQVzz/h, for the isotope's tabulated quadrupole moment Q (Stone, IAEA, INDC(NDS)-0833, 2021). A site's number counts its element's sites in the structure's order.", "The remaining notes are on the crystal's structure and ground state.", "The gap in r²SCAN+rVV10 is typically 20 to 30% too narrow, by our tests."], "caution": "The crystal's structure or ground state is in some doubt; see the notes after the results.", "structure": {"cell": {"a": 6.168, "b": 3.635, "c": 10.685, "beta": 101.45}, "sites": [["Li", "2e", 0.0472, 0.25, 0.1538], ["Sc", "2e", 0.547, 0.25, 0.1496], ["Ge", "2e", 0.3631, 0.25, 0.5681], ["S", "2e", 0.2383, 0.25, 0.947], ["S", "2e", 0.6601, 0.25, 0.7517], ["S", "2e", 0.8373, 0.25, 0.3567]], "relaxed_in": "r²SCAN+rVV10", "starting_structure": "a calculated one from the Open Quantum Materials Database"}, "values": {"sites": {"Li": {"Vzz_1e21_V_per_m2": 0.038, "asymmetry": 0.01, "isotope": "7Li", "quadrupole_coupling_size_MHz": 0.036, "highest_NQR_line_MHz": 0.018}, "Sc": {"Vzz_1e21_V_per_m2": -0.38, "asymmetry": 0.13, "Vzz_axis": "at 51° to its shortest bond (to S)", "isotope": "45Sc", "quadrupole_coupling_size_MHz": 2.02, "highest_NQR_line_MHz": 0.432}, "Ge": {"Vzz_1e21_V_per_m2": -7.13, "asymmetry": 0.18, "isotope": "73Ge", "quadrupole_coupling_size_MHz": 33.8, "highest_NQR_line_MHz": 5.62}, "S1": {"Vzz_1e21_V_per_m2": 0.47, "asymmetry": 0.21, "isotope": "33S", "quadrupole_coupling_size_MHz": 0.782, "highest_NQR_line_MHz": 0.394}, "S2": {"Vzz_1e21_V_per_m2": 8.29, "asymmetry": 0.16, "isotope": "33S", "quadrupole_coupling_size_MHz": 13.9, "highest_NQR_line_MHz": 6.99}, "S3": {"Vzz_1e21_V_per_m2": -9.63, "asymmetry": 0.51, "isotope": "33S", "quadrupole_coupling_size_MHz": 16.2, "highest_NQR_line_MHz": 8.43}}}, "ground_state": {"method": "r²SCAN+rVV10", "program": "dft", "energy_above_hull_meV_per_atom": 37, "magnetic_order": "none"}, "notes_on_the_results": {"notes": ["The remaining notes are on the crystal's structure and ground state.", "The crystal's relaxation moved far from the starting structure."]}, "run_times": {"this_property": ["r²SCAN+rVV10 single point with electric field gradients (12 atoms, 180 k-points): 7 s on 16 vCPUs (Intel Xeon)."]}}